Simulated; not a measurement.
{"formula": "YSi2", "space_group": "I4_1/amd", "property": "dilute substitutional solute", "of": {"solute": "Se"}, "method": {"name": "r²SCAN supercell, relaxed in a fixed cell and corrected for its strain", "program": "dft", "known_error": "In pure non-magnetic metals, plain r²SCAN missed 22 measured heats of solution by 0.13 eV on average and up to 0.5, 32 changes of volume by 0.6 Å³ and up to 3.8, with transition metals' the worst, and 18 bindings with a vacancy by 0.07 eV and up to 0.2, and all three heats at saturation were 0.3 to 0.7 eV too high; no compound was checked."}, "notes": ["One atom of Se took the place of one of Si or Y in a supercell of 54 atoms that repeats every 11.1 Å, and the atoms were relaxed in the fixed cell. Each of two unlike sites was calculated.", "No site between the atoms was calculated. Each relaxation kept its starting symmetry, so a lower form with less would have been missed. Zero-point motion and the entropy of vibrations are left out.", "Only the kinds of vacancy beside the solute were calculated, and the host's commonest may be another."], "caution": "Some of these results are doubtful; see the notes after them.", "structure": {"origin_choice": 2, "cell": {"a": 4.01, "c": 14.324}, "sites": [["Y", "4a", 0, 0.75, 0.125], ["Si", "8e", 0, 0.25, 0.2922]], "relaxed_in": "r²SCAN", "starting_structure": "a calculated one from the Materials Project"}, "values": {"replaces": "Si", "heat_of_solution_from_its_element_eV": 0.15, "chemical_potential_of_the_replaced_atom_for_that_heat_from_its_element_eV": 0.0, "heat_of_solution_at_saturation_eV": 2.56, "change_of_volume_Å3_per_solute_atom": 12.4, "strongest_binding_with_a_neighbouring_vacancy_eV": 1.26, "that_vacancy_is_of": "Si"}, "ground_state": {"method": "r²SCAN", "program": "dft", "energy_above_hull_meV_per_atom": 78, "magnetic_order": "none"}, "notes_on_the_results": {"notes": ["Its heat of solution on Si is 0.15 eV, counted from trigonal Se (space group P3_121). That is for the growth of the host that favours the solute most, with a chemical potential, counted from the element at 0 K, of 0.00 eV for Si, in equilibrium with solid Y₃Si₅ from our own calculations. It would be 2.50 eV on Y, in the growth that favours each. At saturation the heat on Si is 2.56 eV, with chemical potentials, counted from the elements at 0 K, of −2.41 eV for Se and 0.00 eV for Si, in equilibrium with elemental Si and solid Y₅SiSe₅ from Alexandria. That heat depends on how stable solid Y₅SiSe₅ really is, for which only a predicted structure was used. The higher that is, the less dissolves. The host lies 78 meV per atom above its competing phases, which set the chemical potentials. Its own atoms' are on average that much higher, and one element's may be several times that, which would shift the heats.", "Relaxing moves the nearest atoms: 3 Si by 0.07 to 0.28 Å outwards. By the cell's stress and the host's bulk modulus, each atom of Se would swell the crystal by 12.4 Å³, or 65% of a mean atom's volume. For the fixed cell's strain, 0.03 eV has been taken off its energy there. For so large a misfit, larger cells changed the heats by up to 0.2 eV in our tests. No moment was put on the solute.", "Its binding energy with a vacancy of Si at 2.34 Å is 1.26 eV, so they attract. There the Se, which is on Si, moves 1.17 Å towards the empty site, which is 50% of the way. With other neighbours it is 1.21 eV for Si at 2.37 Å. Each is counted from the solute and the vacancy in cells of their own, with every cell corrected for its strain.", "The remaining notes are on the crystal's structure and ground state.", "Learned potentials relaxed some other structures of this formula and put them higher, and DFT didn't calculate them, so one may still be lower."]}, "run_times": {"this_property": ["Choice of a supercell: 2 s on 16 vCPUs (Intel Xeon).", "r²SCAN single point, 3 runs (6 atoms, 1,152 k-points): 6 to 14 s each on 4 vCPUs, summing to 32 s.", "r²SCAN single point, 5 runs (128 k-points): from 69 s (54 atoms) to 1.8 min (53 atoms) on 16 vCPUs (AMD EPYC), summing to 6.5 min.", "r²SCAN relaxation in a fixed cell, 10 runs (16 k-points): from 15 s (54 atoms, 4 steps) to 61 s (53 atoms, 10 steps) on 16 vCPUs (AMD EPYC), summing to 5.4 min.", "Together these used 3.2 vCPU-hours.", "Its runs, timed or not, include those on the perfect crystal, but not any shared ones behind its elements' energies and its competing phases."]}}